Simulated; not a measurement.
{"fragment": "Si2H6", "formula": "Si2H6", "covered_by": "O*, 9 in the cell, or 7.3 a nm²", "face": "tetragonal MoSi₂(112)", "about": "Part of a network of reactions for the thermal atomic layer deposition of MoSi2 on itself. The slab was cut from the crystal at rev-vdW-DF2's lattice (a = 3.215, c = 7.867 Å), and is 8.3 Å thick, with its lowest 57% of atoms held and Si outermost. In rev-vdW-DF2 it had the lowest surface energy of 19 endings of 9 low-index faces that aren't polar, each in its smallest cell, at chemical potentials midway between those of the film's equilibria with its two neighbouring solids. In rev-vdW-DF2's tests of this slab with Cl, CO and an adatom, a finer k-mesh than the energies' moved an energy of adsorption by up to 0.02 eV (1.8%), a wider cell (where the site was the same) by 0.03 eV (2.3%), and more held layers by 0.09 eV (7.4%), where the percentages are of those energies' mean size. Its outer atoms shift off their symmetric places, in patterns that lie within 0.02 eV a cell of one another. The film is taken to be this form of the crystal, though it may grow in another, or be amorphous.", "method": "Plane-wave PAW DFT in our DFT code. rev-vdW-DF2 made the structures and vibrations, from starts that learned potentials proposed, and r²SCAN+rVV10, optB88-vdW and RPBE are single points on those structures. optB88-vdW is close kin to rev-vdW-DF2, so their agreement shows little. RPBE has no dispersion, so it binds large fragments too weakly, to the slab and to each other. A star marks what is adsorbed. Energies are electronic, with no zero-point energy unless they say so. PET-MAD ran with D3 dispersion. The slab is Mo24Si60, with its lowest 48 atoms held, in a cell of 1.24 nm² by 27.5 Å, with a dipole correction. Its k-mesh is 2×2 shifted for structures and 3×3 for energies, which are extrapolated from a Gaussian smearing of 0.2 eV. Each energy had a search for lower electronic states. rev-vdW-DF2's also tested for a magnet, and the other methods have spin only where it found one. In a bond or a structure the slab's atoms are marked (s) and the layer's (l), and z is from the slab's highest atom under the layer alone. Atoms count as bonded within 1.22 times the sum of their covalent radii plus 0.1 Å, and hollows of different stacking aren't told apart. Wavenumbers are with the slab held still, so by the reduced mass the stretch of a bond to one of its atoms is too low, by up to about half where that atom is much the lighter. The layer is held still too, so the stretch of a heavy atom's bond to one of its light atoms can be several times too low. The layer's copies are spectators, and whatever the equation names is added to them. Every structure has that same count, which stay whole on the slab but are arranged anew, and its energy is taken against the layer alone, as its own search arranged it, which needn't be the lowest way. What is added can squeeze the spectators into the rest of a small cell, which can cost more than on a wide face at this coverage. Only a metal atom that is added, bare or in a complex, may bond to spectators, and not if one of its ligands is their like. Any other bond to one counts as another species, and so as another step. Whether such a layer would form, or last at a process's temperature, isn't tested here.", "the_layer_alone_in_rev-vdW-DF2": {"copies_by_their_bonds": {"O to 1 Mo and 2 Si": 5, "O to 2 Si": 4}, "it_rebuilds_the_face": "It moves atoms of the slab by up to about 1.4 Å."}, "known_errors": ["Against 9 binding energies of H, O and small molecules on Ru, Rh and Ir, derived from measurements, the mean absolute error was 0.33 eV (29% of the mean size) in rev-vdW-DF2, 0.49 (43%) in r²SCAN+rVV10, 0.33 (29%) in optB88-vdW and 0.29 (25%) in RPBE. In rev-vdW-DF2, all of them were too strong. RPBE's error is mostly that of NH₃ and two alkanes, which it binds too weakly or not at all. In rev-vdW-DF2, 7 differences between them of over 0.2 eV (0.61 on average) were 25% off, and 100% had the right sign. So rev-vdW-DF2 missed our pass mark (0.2 eV and 25%, with differences under 50% off and 85% right in sign). Trends between faces are barely tested. No measured case had a halogen, a precursor or a large ligand, or was on Mo or a compound.", "That check is of clean faces. Among spectators only two values were checked, water's binding among O on Ru and CO's barrier to burning among O on Rh (with 0.44 of a layer, against the measured 0.5), and the mean absolute error was 0.18 eV (20% of the mean size) in rev-vdW-DF2, 0.33 (37%) in r²SCAN+rVV10, 0.18 (21%) in optB88-vdW and 0.27 (30%) in RPBE. These are too few for a pass.", "A lower arrangement may exist. A fragment that is no step's reactant has seldom had such a start.", "Of 161 random states and tops on covered faces, a search twice as long from another seed found one lower by over 0.1 eV for 29 (18%), by 1.12 eV at most, and only a higher one for 25. It found one for 1 of the 2 that had none.", "In 14 random cases with no spin in the narrower cells, VASP's r²SCAN+rVV10 gave the saddles' heights over their two ends within 0.008 eV of this program's on average (1.0% of their mean size), and 0.04 eV at worst."], "search": "The learned potential PET-MAD relaxed 56 starts, and then 64 changes to the lowest. The starts brought the free molecule down onto the layer or into a hole in it, or took its poses from the clean face, so a lower form may lie behind a barrier. Some were set aside, as it bonded to a spectator (1 start). Another learned potential relaxed the lowest again. DFT relaxed 3 of the proposed structures.", "reaction": "Si2H6(g) → Si2H6*", "its_energy_eV": {"covered": {"rev-vdW-DF2": -0.52, "r²SCAN+rVV10": -0.51, "optB88-vdW": -0.6, "RPBE": 0.15, "range": "0.75 eV, 169% of their mean size (0.09 eV without RPBE)", "signs": "differ, but only by RPBE's"}, "clean": {"rev-vdW-DF2": -0.39, "r²SCAN+rVV10": -0.38, "optB88-vdW": -0.46, "RPBE": 0.21}}, "rise_from_the_clean_face_eV": {"rev-vdW-DF2": -0.13, "r²SCAN+rVV10": -0.14, "optB88-vdW": -0.13, "RPBE": -0.06, "range": "0.08 eV, 70% of their mean size (0.01 eV without RPBE)", "signs": "agree"}, "in_rev-vdW-DF2": {"bonded": "no bond to the slab", "bonded_on_the_clean_face": "no bond to the slab", "bonds_to_the_slab_Å": "none, and the nearest contact is 1.98 Å", "own_bonds_Å": {"Si1–H2": 1.49, "Si1–H3": 1.49, "Si1–H4": 1.5, "Si1–Si5": 2.35, "Si5–H6": 1.55, "Si5–H7": 1.49, "Si5–H8": 1.49}, "bader_charge_e": 0.05, "bader_charges_e": {"Si1": 2.08, "H2": -0.62, "H3": -0.63, "H4": -0.65, "Si5": 1.76, "H6": -0.63, "H7": -0.63, "H8": -0.63}, "work_function_eV": {"the_layer_alone": 5.32, "with_it": 4.81}, "wavenumbers_cm-1": "37 50 61 72 105 150 282 403 412 430 560 590 773 854 888 898 911 915 1779 2130 2144 2156 2164 2194", "to_the_nearest_spectators_Å": ["H2–O(l) 2.75", "H4–O(l) 2.96", "H4–O(l) 3.37"], "structure_Å": "Si1 0.00 0.00 2.69; H2 -0.57 1.14 1.91; H3 -0.30 0.16 4.14; H4 -0.59 -1.29 2.21; Si5 2.34 -0.09 2.42; H6 2.76 0.86 1.27; H7 3.10 0.41 3.60; H8 2.85 -1.43 2.01; O(l) -0.41 2.84 -0.24; O(l) -2.26 -1.81 -0.19; O(l) -0.56 -3.72 -0.12"}, "notes_on_the_results": {"doubts": ["Si2H6*, with the layer, moves an atom of the slab by about 1.49 Å, so it doesn't simply lie on the face as that was cut."]}, "run_times": ["a search for a fragment's layers with the learned potential PET-MAD (105 atoms): 2,355 s on 16 vCPUs (AMD EPYC).", "anneals by molecular dynamics, and relaxations with a learned potential, and not DFT (93 atoms): 99 s on one shared H100.", "relaxations with a learned potential, and not DFT, 2 runs (93 to 101 atoms): 1 s each on one shared H100.", "rev-vdW-DF2 relaxation of a slab in our DFT code, 8 runs (93 to 101 atoms): 51 to 442 s each on 16 vCPUs (AMD EPYC, Intel Xeon).", "rev-vdW-DF2 single point on a slab in our DFT code, with a search for lower electronic states, 6 runs (93 to 101 atoms): 24 to 515 s each on 16 vCPUs (AMD EPYC, Intel Xeon).", "a search for a fragment's poses with the learned potential PET-MAD (92 atoms): 175 s on 16 vCPUs (AMD EPYC).", "a search for a fragment's poses among spectators with the learned potential PET-MAD (101 atoms): 416 s on 16 vCPUs (AMD EPYC).", "r²SCAN+rVV10 single point on a slab in our DFT code, with a search for lower electronic states, 3 runs (93 to 101 atoms): 203 to 439 s each on 16 vCPUs (AMD EPYC, Intel Xeon).", "optB88-vdW single point on a slab in our DFT code, with a search for lower electronic states, 3 runs (93 to 101 atoms): 37 to 178 s each on 16 vCPUs (AMD EPYC, Intel Xeon).", "RPBE single point on a slab in our DFT code, with a search for lower electronic states, 3 runs (93 to 101 atoms): 33 to 56 s each on 16 vCPUs (AMD EPYC).", "rev-vdW-DF2 force constants of an adsorbate by finite differences in our DFT code, 2 runs (101 atoms): 325 to 391 s each on 16 vCPUs (AMD EPYC)."]}